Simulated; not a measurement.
{"formula": "SrFe2P4", "space_group": "I4/mmm", "property": "magnetic ground state among collinear orders", "method": {"name": "r²SCAN", "program": "dft", "known_error": "On metals of V to Ni other than oxides and halides in our tests, it told rightly whether a magnet has a net moment or is an antiferromagnet in 82 of 96, made strong magnets' net moments 14% too large on average, and gave moments to 13 of 22 that have no magnetic order. Its competing phases and elements may have used any of our builds. Put on one zero, their energies agreed within 0.13 meV per atom in nine of ten, but about one magnetic run in fifty ended in another state."}, "notes": ["The moments are spins alone, and a site's is that within a sphere whose radius is about 0.4 of its atom's shortest bond.", "r²SCAN puts the magnetic metals Cr, Fe and Co too low in energy beside many of their compounds, so one that has been made can seem unstable, most of all where that element is among its competing phases.", "Plain r²SCAN's moments in the antiferromagnetic metals that we tested were about right where the measured ones are large, but 1 to 2 μB too high where those are about 2 μB or less. Plain r²SCAN also gives moments, small or large, to many metals that have no magnetic order."], "caution": "Some of these results are doubtful; see the notes after them.", "structure": {"cell": {"a": 6.619, "c": 5.319}, "sites": [["Sr", "2a", 0, 0, 0], ["Fe", "4d", 0, 0.5, 0.25], ["P", "8j", 0.2545, 0.5, 0]], "relaxed_in": "r²SCAN", "starting_structure": "a calculated one from the Alexandria database"}, "values": {"magnetic_order": "antiferromagnetic", "kind_of_order_is_decided_in_this_method": true, "net_moment_μB_per_formula_unit": 0.0, "site_moments_μB": {"Fe": [0.6, -0.6]}, "list_of_orders": [{"order": "the ground state's order (spins opposed in half of the Fe–Fe pairs at 2.66 Å and half at 4.67 Å)", "energy_meV_per_magnetic_atom": -3.1}, {"order": "spins opposed in none of the Fe–Fe pairs at 2.66 Å and all at 4.67 Å (0.2 μB on Fe)", "energy_meV_per_magnetic_atom": -2.4}, {"order": "spins opposed in half of the Fe–Fe pairs at 2.66 Å and none at 4.67 Å (0.4 μB on Fe)", "energy_meV_per_magnetic_atom": 0.0}, {"order": "no moments", "energy_meV_per_magnetic_atom": 0}]}, "ground_state": {"method": "r²SCAN", "program": "dft", "energy_above_hull_meV_per_atom": 98}, "notes_on_the_results": {"notes": ["By their coarse meshes of k-points, the list's energies can be several meV off.", "Spins are opposed in half of the Fe–Fe pairs at 2.66 Å. The spins form (101) layers 2.1 Å apart, two up and two down. DFT often gives a metal weak moments that the real one lacks, so this one's may not be real.", "This is the lowest state found from 16 collinear starts. The list's distances and energies, per Fe, are from rougher runs with fewer k-points, on the structure relaxed from parallel spins. With the two compared states relaxed and with the full k-points, this state lies 10.0 meV per Fe below parallel spins.", "In its magnetic order, a distortion strains the crystal by up to 0.3% and shifts atoms by up to 0.02 Å, which is averaged out in the structure that is given."]}}